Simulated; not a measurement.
{"formula": "SrPd4SnP2", "space_group": "P4/mmm", "property": "orbital make-up of the electronic states", "method": {"name": "r²SCAN, with Löwdin's projections of the states", "program": "our DFT code", "known_error": "In our tests on 61 crystals, our DFT code and VASP agreed within 0.05 eV on a centre and 1 point on a share nine times in ten, but another choice of orbitals often changes a share by 10 to 60% of itself, and typically moves a centre by 0.1 eV, or by 0.3 for an early metal's d and 0.7 for a metal's p."}, "notes": ["Our DFT code projects the states on free atoms' orbitals, made orthogonal by Löwdin's method, and our own script averages over energy, so counts and shares are approximate.", "A shell's centre is the mean energy of the middle 80% of its filled states, over all its element's atoms, and its marks are the means around their 10% and 90% points. Its count includes its share of the bonds, so a formally empty shell has one too.", "Energies are from the Fermi level, and states are counted down to −12 eV, or −17 for Sn 5s, Sn 5p and P 3p. A shell may have gaps between its marks, so its centre is a mean and needn't be a level. Weight in a distant band can pull a mark far out, and the centre too.", "Densities of states are of both spins, and are converged to about 5%, except beside narrow peaks and in dips. Those at the Fermi level are averaged over about 0.1 eV, so beside a steep edge they take in its tail.", "The rest of the states lies in shells that aren't named, such as most elements' outer s, or in no orbital, as between the atoms. Most metals' empty p shells aren't projected on, so their neighbours' counts and shares take in part of that weight.", "The empty d shell of Sr is projected on for the shares, and not for the counts.", "The d shell of Sr is wide enough to take in part of the neighbours' states, so its weight at the Fermi level can be too high.", "These states are calculated without spin–orbit coupling, which would split Sn 5p."], "values": {"filled_shells": {"Pd 4d": {"electrons_per_atom": 9.3, "centre_eV": -3.41, "lower_mark_eV": -5.2, "upper_mark_eV": -1.8}, "Sn 5s": {"electrons_per_atom": 1.4, "centre_eV": -8.02, "lower_mark_eV": -9.2, "upper_mark_eV": -1.8}, "Sn 5p": {"electrons_per_atom": 2.6, "centre_eV": -3.68, "lower_mark_eV": -5.6, "upper_mark_eV": -0.5}, "P 3p": {"electrons_per_atom": 3.8, "centre_eV": -4.3, "lower_mark_eV": -6.8, "upper_mark_eV": -0.8}}, "states_at_the_fermi_level_per_eV_per_atom": 0.39, "mean_states_per_eV_per_atom_in_ranges_from_the_fermi_level": {"−1.5 to 0 eV": 0.49, "−0.3 to 0 eV": 0.42, "0 to 0.3 eV": 0.41, "0 to 1.5 eV": 0.34}, "shares_at_the_fermi_level_percent": {"Pd 4d": 39, "Sn 5p": 20, "P 3p": 18, "Sr 4d": 8, "Sn 5s": 1, "the rest": 13}, "states_at_the_fermi_level_per_eV_per_atom_of_its_element": {"Sr 4d": 0.24, "Pd 4d": 0.31, "Sn 5s": 0.042, "Sn 5p": 0.64, "P 3p": 0.29}}, "structure": {"cell": {"a": 4.292, "c": 7.932}, "sites": [["Sr", "1a", 0, 0, 0], ["Pd", "4i", 0, 0.5, 0.2963], ["Sn", "1b", 0, 0, 0.5], ["P", "2h", 0.5, 0.5, 0.1435]], "relaxed_in": "r²SCAN", "starting_structure": "a calculated one from the Alexandria database"}, "ground_state": {"method": "r²SCAN", "program": "our DFT code", "energy_above_hull_meV_per_atom": 49, "magnetic_order": "none"}, "repeats": [{"of": "the analysis of the shells", "report": ["Our own script projected VASP's r²SCAN states of our DFT code's structure on free atoms' orbitals, made orthogonal by Löwdin's method, so counts and shares are approximate.", "Filled states per atom, of the shells that this analysis covers, with their centre, and in brackets their mean energies around the 10% and the 90% mark: Pd 4d, 9.3 electrons at −3.41 eV (−5.19 to −1.74); Sn 5s, 1.4 electrons at −7.99 eV (−9.16 to −1.76); Sn 5p, 2.6 electrons at −3.69 eV (−5.62 to −0.53); P 3p, 3.8 electrons at −4.31 eV (−6.79 to −0.80).", "Energies are from the Fermi level, and states are counted down to −12 eV, or −17 for Sn 5s, Sn 5p and P 3p. A shell may have gaps between its marks, and a little weight in a distant band can pull either one far out."]}, {"of": "the analysis of the Fermi level", "report": ["Our own script projected VASP's r²SCAN states of our DFT code's structure on free atoms' orbitals, made orthogonal by Löwdin's method, so counts and shares are approximate.", "States at the Fermi level, per eV and per atom of each element: Sr 4d 0.247, Pd 4d 0.322, Sn 5s 0.044, Sn 5p 0.663 and P 3p 0.298. So the states there are 8% Sr 4d, 40% Pd 4d, 1% Sn 5s, 20% Sn 5p, 18% P 3p and 13% in other orbitals. The d shell of Sr is wide enough to take in part of its neighbours' states, so its share can be too high.", "All the states, of both spins, per eV and atom: 0.407 at the Fermi level. Below it they average 0.425 over 0.3 eV and 0.494 over 1.5 eV, and above it 0.408 and 0.343.", "Within 1.5 eV of the Fermi level, and averaged over about 0.1 eV, that density is highest (0.60) at −1.25 eV. It is lowest (0.26) at the upper end of that range."]}], "notes_on_the_results": {"notes": ["Within 1.5 eV of the Fermi level the density of states, per eV and atom and averaged over about 0.1 eV, is highest (0.60) at −1.25 eV. Within 1.5 eV of the Fermi level it is lowest (0.26) at the upper end of that range."]}, "run_times": {"this_property": ["Our DFT code, r²SCAN single point with density of states, 2 runs (8 atoms, 320 k-points, 2,025-point k-mesh for the density of states): 14 s each on 16 vCPUs (AMD EPYC).", "Of these, the runs added for the analysis of the shells (methods run: r²SCAN) used 3.7 vCPU-minutes.", "Of these, the runs added for the analysis of the Fermi level (methods run: r²SCAN) used 3.7 vCPU-minutes.", "A calculation may also rest on runs that weren't added for it."]}}